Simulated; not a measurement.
{"formula": "ZnCr2Se4", "space_group": "Fd-3m", "property": "relaxed structure and ground state", "method": {"name": "revPBE", "program": "dft", "in_general": "The crystal is relaxed with density functional theory in a plane-wave PAW code, using revPBE, a GGA functional, with spin. DFT starts from a learned potential's guess (PET-MAD or PET-OMat) where that lies near the starting structure, and from the starting structure too where the guess goes far. A few collinear magnetic orders are tried wherever a moment survives, and the relaxation keeps the starting symmetry unless such an order lowers it. All this is at 0 K, for perfectly ordered crystals, without zero-point energy, spin–orbit coupling, a Hubbard U or long-range dispersion forces."}, "structure": {"origin_choice": 2, "cell": {"a": 10.682}, "sites": [["Zn", "8a", 0.125, 0.125, 0.125], ["Cr", "16d", 0.5, 0.5, 0.5], ["Se", "32e", 0.2607, 0.2607, 0.2607]], "relaxed_in": "revPBE", "starting_structure": "a calculated one from the Materials Project", "before_relaxation": {"space_group": "Fd-3m", "origin_choice": 2, "cell": {"a": 10.542}, "sites": [["Zn", "8a", 0.125, 0.125, 0.125], ["Cr", "16d", 0.5, 0.5, 0.5], ["Se", "32e", 0.2596, 0.2596, 0.2596]]}}, "values": {"volume_Å3_per_atom": 21.77, "density_g_per_cm3": 5.29, "formation_energy_eV_per_atom": -0.574, "band_gap_eV": 0.26, "least_direct_gap_eV": 0.37, "magnetic_order": "ferromagnetic", "net_spin_moment_μB_per_formula_unit": 6.0, "largest_atomic_spin_moment_μB": 2.87}, "notes_on_the_results": {"notes": ["Relaxed ZnCr₂Se₄: space group Fd-3m, 14 atoms in the primitive cell, 21.77 Å³ per atom, 5.29 g/cm³", "Neighbours: Zn has 4 Se at 2.51 Å [ZnSe₄ tetrahedron]. Cr has 6 Se at 2.56 Å [CrSe₆ octahedron, angles 85 to 95°]. Se has 1 Zn at 2.51 Å and 3 Cr at 2.56 Å. The shortest Cr–Cr distance is 3.78 Å.", "Formation energy: −0.574 eV per atom, from hcp Zn (space group P6_3/mmc), antiferromagnetic bcc Cr (space group Im-3m) and trigonal Se (space group P3_121).", "Magnetism: ferromagnetic, with a net moment of 6.00 μB per formula unit (μ₀M = 0.459 T). The moments within atomic spheres, whose radii are about 0.4 of each atom's shortest bond and so grow with it, are Cr 2.87, Se −0.08 μB.", "This is the lowest state found from six collinear starts. On the structure relaxed from parallel spins, rougher runs with fewer k-points give the states these energies in meV per Cr, by the share of Cr–Cr pairs that are opposed: parallel, 0; 1/4 at 3.78 Å and half at 6.54 Å, +8.9; 1/3 at 3.78 Å and 2/3 at 6.54 Å, +10.4; 2/3 at 3.78 Å and 1/3 at 6.54 Å, +32. With each relaxed and with the full k-points, the best other state lies 7.4 meV per Cr higher. The gap depends on that small lead: on the k-points of the final runs in revPBE, the opposed order at +7.4 meV per Cr has a gap about 0.5 eV wider than this one's. The list leaves out further states, from +43 up.", "Band gap (revPBE): 0.26 eV, from the top of the valence bands at a point near k = (0.38, 0.29, 0) in the majority spin to the bottom of the conduction bands at Γ in the other. At their nearest, the two edges' k-points lie 0.28 Å⁻¹ apart. The least direct gap within one spin is 0.37 eV, at Γ. Here k is in the reciprocal axes of the conventional cell."]}, "run_times": {"this_calculation": ["revPBE single point, 9 runs: from 6 s (14 atoms, 4×4×4 k-mesh, light settings) to 25 s (28 atoms, 32 k-points, spin-polarised, light settings) on 4 vCPUs (Intel Xeon), summing to 2.1 min.", "revPBE single point (28 atoms, 64 k-points, spin-polarised): 11 s on 16 vCPUs (AMD EPYC).", "revPBE relaxation (14 atoms, 4×4×4 k-mesh, spin-polarised, 5 steps): 16 s on 4 vCPUs (Intel Xeon).", "revPBE relaxation (28 atoms, 32 k-points, spin-polarised, 4 steps): 27 s on 16 vCPUs (Intel Xeon).", "revPBE single point with band energies, 3 runs (14 atoms, 128 k-points, spin-polarised): from 13 s (bands at 9 k-points) to 26 s (bands at 33 k-points) on 4 vCPUs (Intel Xeon), summing to 56 s.", "Together these used 24 vCPU-minutes."]}}